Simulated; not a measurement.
{"formula": "CrRuIr2", "space_group": "Pmm2", "property": "Mössbauer parameters", "of": {"nucleus": "99Ru"}, "method": {"name": "r²SCAN", "program": "dft", "known_error": "In our tests its isomer shifts missed 11 measured ones by 0.06 mm/s on average, of a range of 1.9."}, "notes": ["The parameters are for atoms at rest. Velocities are for the γ ray of 89.4 keV. The coupling is eQVzz, for the excited level's tabulated quadrupole moment Q of +231 mb (Stone, IAEA, INDC(NDS)-0833, 2021).", "The hyperfine field rests on the calculated magnetic order, leaves out its orbital and dipolar parts, which can be as large, and isn't given as a value. In our tests on two oxides, with parallel spins, it was 0.9 and 2.9 times the measured one.", "The isomer shift is against Ru metal, from the density at the nucleus by a straight line that is fitted to the measured shifts of 11 sites. Four of those are complex ions, which we calculated in salts of our own choice. We haven't compared this nucleus's calculated couplings with measured ones.", "Spin–orbit coupling is left out, which can move the gradients at and beside Ir. In our tests it moved some heavy elements' by next to nothing, and Bi's in Bi₂Se₃ by over half.", "The gradients are those of the magnetic state, whose order, uneven filling of the orbitals or slight distortion can give a site a gradient or an asymmetry that the structure's symmetry forbids.", "The remaining notes are on the crystal's structure and ground state.", "r²SCAN puts the magnetic metals Cr, Fe and Co too low in energy beside many of their compounds, so one that has been made can seem unstable, most of all where that element is among its competing phases.", "r²SCAN can give a metal moments that are too large, or that the real one lacks, and can choose the wrong order."], "structure": {"cell": {"a": 2.705, "b": 4.314, "c": 4.664}, "sites": [["Cr", "1a", 0, 0, 0], ["Ru", "1b", 0, 0.5, 0.3311], ["Ir", "1c", 0.5, 0, 0.4928], ["Ir", "1d", 0.5, 0.5, 0.8339]], "relaxed_in": "r²SCAN", "starting_structure": "a calculated one from the Alexandria database"}, "values": {"sites": {"Ru": {"isomer_shift_mm_per_s": -0.06, "quadrupole_coupling_mm_per_s": 0.18, "Vzz_1e21_V_per_m2": 2.28, "asymmetry": 0.54, "Vzz_axis": "along a (towards a neighbouring Ru)", "contact_hyperfine_field_T": null}}}, "ground_state": {"method": "r²SCAN", "program": "dft", "energy_above_hull_meV_per_atom": 2, "magnetic_order": "antiferromagnetic"}, "notes_on_the_results": {"notes": ["At Ru the calculation gives a contact hyperfine field of size 1.2 T.", "By Löwdin's projections, Ru's d orbitals hold 7.21 electrons, and dxy + dx²−y² − (dxz + dyz)/2 − dz² is +0.06, with z along the axis of Vzz. These counts move charge from anions to cations, so they compare only between sites with like neighbours, and to about 0.03 electron. A positive imbalance makes Vzz more positive, but uneven p orbitals, which aren't counted, often outweigh it."]}, "run_times": {"this_property": ["r²SCAN single point with electric field gradients, 2 runs (8 atoms, spin-polarised): 58 s (1,728 k-points) and 94 s (3,510 k-points) on 16 vCPUs (AMD EPYC).", "r²SCAN single point (8 atoms, 864 k-points, spin-polarised): 37 s on 16 vCPUs (AMD EPYC).", "Together these used 50 vCPU-minutes."]}}